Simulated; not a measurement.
{"series": "Cu(P(CH3)3)(acac)* (acac is acetylacetonate, C5H7O2), on the clean faces of conductors", "what_changes": "the face", "about": "These values are gathered from the members' own records, and the series may have further members that aren't given here. A pair of members is compared in the methods that have both. The methods disagree on it if two put it in opposite orders, each by more than any stated margin, and it's otherwise too close to tell if one is within that margin. Signs are counted likewise. A percentage is null where the mean size is within the margin. Agreement between methods doesn't show that they're right.", "quantities": [{"quantity": "the energy of Cu(P(CH3)3)(acac)(g) → Cu(P(CH3)3)(acac)*, in eV", "methods_and_checks": ["Plane-wave PAW DFT. rev-vdW-DF2 made the structures and vibrations, from starts that learned potentials proposed, and r²SCAN+rVV10, optB88-vdW and RPBE are single points on those structures. optB88-vdW is close kin to rev-vdW-DF2, so their agreement shows little, and RPBE has no dispersion, so it binds large fragments too weakly. A star marks what is adsorbed. Each fragment is alone in its cell on a clean face, where a film that grows is crowded and rough. Energies are electronic, with no zero-point energy unless they say so. Against 9 binding energies of H, O and small molecules on Ru, Rh and Ir, derived from measurements, the mean absolute error was 0.33 eV (29% of the mean size) in rev-vdW-DF2, 0.49 (43%) in r²SCAN+rVV10, 0.33 (29%) in optB88-vdW and 0.29 (25%) in RPBE. In rev-vdW-DF2, all of them were too strong. RPBE's error is mostly that of NH₃ and two alkanes, which it binds too weakly or not at all. In rev-vdW-DF2, 7 differences between them of over 0.2 eV (0.61 on average) were 25% off, and 100% had the right sign. So rev-vdW-DF2 missed our pass mark (0.2 eV and 25%, with differences under 50% off and 85% right in sign). Trends between faces are barely tested. No measured case had a halogen, a precursor or a large ligand, or was on Mo or a compound. In all 26 whole reactions that were checked against tabulated enthalpies (of metal halides, carbonyls and RuO₄), all four methods put the way from the gaseous precursor to the film too far uphill, by a mean 1.6 to 1.9 eV a molecule (47% to 57% of the mean size). Their spread doesn't show this error, and how it's shared among the steps is unknown."], "members": [{"member": "Cu(111)", "rev-vdW-DF2": -1.8, "r²SCAN+rVV10": -2.34, "optB88-vdW": -2.01, "RPBE": 0.26}, {"member": "η₂-CuAl(001)", "rev-vdW-DF2": -3.27, "r²SCAN+rVV10": -3.6, "optB88-vdW": -3.49, "RPBE": -1.33}, {"member": "θ-CuAl₂(001)", "rev-vdW-DF2": -3.72, "r²SCAN+rVV10": -3.98, "optB88-vdW": -3.98, "RPBE": -1.76}, {"member": "θ-CuAl₂(101)", "note": "In DFT 3 of its 4 starts didn't stay whole, and the lowest of those became Cu(P(CH3)3)* + acac*, so this minimum may be a high and short-lived one, whose energy is no guide to how strongly the face binds it.", "rev-vdW-DF2": -2.69, "r²SCAN+rVV10": -3.04, "optB88-vdW": -2.86, "RPBE": -0.89}], "agreement": {"margin": 0.05, "all methods but RPBE": {"on_each_member's_sign": {"agree": 4, "disagree": 0}, "on_each_pair's_order": {"agree": 6, "disagree": 0}}, "all methods": {"on_each_member's_sign": {"agree": 3, "disagree": 1}, "on_each_pair's_order": {"agree": 6, "disagree": 0}}, "r²SCAN+rVV10 against rev-vdW-DF2": {"on_each_member's_sign": {"agree": 4, "disagree": 0}, "on_each_pair's_order": {"agree": 6, "disagree": 0}, "mean_difference": -0.37, "mean_absolute_difference_as_percent_of_the_mean_size": 12.9, "mean_absolute_difference_in_changes_between_members_as_percent_of_their_mean_size": 13.6}, "optB88-vdW against rev-vdW-DF2": {"on_each_member's_sign": {"agree": 4, "disagree": 0}, "on_each_pair's_order": {"agree": 6, "disagree": 0}, "mean_difference": -0.215, "mean_absolute_difference_as_percent_of_the_mean_size": 7.5, "mean_absolute_difference_in_changes_between_members_as_percent_of_their_mean_size": 4.4}, "RPBE against rev-vdW-DF2": {"on_each_member's_sign": {"agree": 3, "disagree": 1}, "on_each_pair's_order": {"agree": 6, "disagree": 0}, "mean_difference": 1.94, "mean_absolute_difference_as_percent_of_the_mean_size": 67.6, "mean_absolute_difference_in_changes_between_members_as_percent_of_their_mean_size": 12.6}}}]}